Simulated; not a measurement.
{"formula": "FeWO3F2", "space_group": "Cmcm", "property": "effective masses", "method": {"name": "r²SCAN+U without spin–orbit coupling or phonons, as the bare bands' conductivity masses, averaged over each edge's carriers at 300 K", "program": "The DFT code and BoltzTraP2 26.3.1"}, "notes": ["A carrier's mass is the harmonic mean over directions.", "The distance to the next band is the least at one k-point, among the states within 0.1 eV of the edge.", "The masses are averaged over magnetic domains.", "Spin–orbit coupling on its heavy atoms can change the masses markedly.", "The moments are held in their order, which a real crystal may have lost at 300 K. Another order, even of nearly the same energy, can halve or double a heavy mass.", "Values are capped at 50 mₑ. A heavier mass is only rough, and the interpolation's noise can make it far too light.", "These masses can depend strongly on the U, and with the same U two codes differed by a quarter in one of our tests. Real carriers in such a crystal may hop as small polarons, which are left out.", "The remaining notes are on the crystal's structure and ground state.", "In our tests on oxides, the gap in r²SCAN with a U missed measured ones by 0.5 eV on average, and was about as often too wide as too narrow.", "r²SCAN+U can choose the wrong magnetic order, or give one to a crystal that really has none."], "caution": "Some of these results are doubtful; see the notes after them.", "values": {"electron_mass_mₑ": 2.0, "electron_masses_by_direction_mₑ": {"along a": 0.81, "along b": 8.1, "along c": 9.6}, "electron_density_of_states_mass_mₑ": 4.0, "effective_density_of_conduction_states_at_300_K_per_cm3": 2e+20, "distance_to_the_next_conduction_band_of_its_spin_eV": 0.0, "hole_mass_mₑ": "over 50", "hole_masses_by_direction_mₑ": {"along c": "over 50", "along a": "over 50", "along b": "over 50"}, "hole_density_of_states_mass_mₑ": 28, "effective_density_of_valence_states_at_300_K_per_cm3": 3.7e+21, "distance_to_the_next_valence_band_of_its_spin_eV": 0.0}, "structure": {"cell": {"a": 3.66, "b": 10.202, "c": 9.723}, "sites": [["Fe", "4a", 0, 0, 0], ["W", "4c", 0, 0.2713, 0.25], ["O", "4c", 0, 0.8149, 0.25], ["O", "8f", 0, 0.1616, 0.111], ["F", "8f", 0, 0.431, 0.1103]], "relaxed_in": "r²SCAN+U (U = 2.5 eV on Fe and 3 eV on W)", "starting_structure": "a calculated one from the Open Quantum Materials Database"}, "ground_state": {"method": "r²SCAN+U", "program": "dft", "energy_above_hull_meV_per_atom": 6, "magnetic_order": "antiferromagnetic"}, "notes_on_the_results": {"notes": ["Holes: 130 mₑ along c, 130 along a and 480 along b, with a harmonic mean of 170. Their density-of-states mass, with all bands and valleys, is 27.9 mₑ. At the edge's own wavevector, the next band of its spin lies 0.04 eV lower. Among the states within 0.1 eV of the edge, that vertical distance falls to zero.", "The magnetic cell is twice as large as the crystal's primitive cell. That folds the bands, so the next band can be the same one, brought from another wavevector.", "The remaining notes are on the crystal's structure and ground state.", "The crystal's relaxation began in space group P2_1/m with 14 atoms in the primitive cell, and ended within 0.03 Å of the higher symmetry of space group Cmcm."], "on_the_method": {"known_error": "We have no test on magnets or on bands as narrow as its holes', whose masses depend strongly on the functional and the U, and whose real carriers often hop as small polarons."}}, "run_times": {"this_property": ["r²SCAN+U single point with band energies, 5 runs (28 atoms, 120 k-points, spin-polarised): from 70 s (bands at 52 k-points) to 2.4 min (bands at 320 k-points) on 16 vCPUs (AMD EPYC), summing to 9.0 min.", "BoltzTraP2, band interpolation and Boltzmann transport (28 atoms, 10 bands, 539 irreducible k-points): 4 s on 4 vCPUs (AMD EPYC).", "Together these used 2.4 vCPU-hours."]}}